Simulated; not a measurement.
{"formula": "ScAlCO", "space_group": "R-3m", "property": "electric field gradients and quadrupole couplings", "method": {"name": "r²SCAN", "program": "dft", "known_error": "In our tests on 74 crystals, 83 quadrupole couplings of various elements lay typically 10% from the measured ones, and within 25% four times in five, though small ones can be far off."}, "notes": ["The gradients are for atoms at rest. Vzz is the tensor's principal value of largest size. A coupling is the size of eQVzz/h, for the isotope's tabulated quadrupole moment Q (Stone, IAEA, INDC(NDS)-0833, 2021). A site's number counts its element's sites in the structure's order.", "The remaining notes are on the crystal's structure and ground state.", "A real form can lie above another if it is made at high pressure or temperature. DFT can also misrank two forms, as r²SCAN puts rutile above anatase, and hcp Co above bcc."], "structure": {"cell": {"a": 3.27, "c": 30.08}, "sites": [["Sc", "3a", 0, 0, 0], ["Sc", "3b", 0, 0, 0.5], ["Al", "6c", 0, 0, 0.2391], ["C", "6c", 0, 0, 0.1181], ["O", "6c", 0, 0, 0.3002]], "relaxed_in": "r²SCAN", "starting_structure": "a measured one from the Crystallography Open Database"}, "values": {"sites": {"Sc1": {"Vzz_1e21_V_per_m2": 4.34, "asymmetry": 0.0, "isotope": "45Sc", "quadrupole_coupling_size_MHz": 23.1, "highest_NQR_line_MHz": 4.95}, "Sc2": {"Vzz_1e21_V_per_m2": -0.125, "asymmetry": 0.0, "isotope": "45Sc", "quadrupole_coupling_size_MHz": 0.667, "highest_NQR_line_MHz": 0.143}, "Al": {"Vzz_1e21_V_per_m2": 1.59, "asymmetry": 0.0, "Vzz_axis": "along c (towards a neighbouring O)", "isotope": "27Al", "quadrupole_coupling_size_MHz": 5.63, "highest_NQR_line_MHz": 1.69}, "C": {"Vzz_1e21_V_per_m2": 0.28, "asymmetry": 0.0}, "O": {"Vzz_1e21_V_per_m2": 1.07, "asymmetry": 0.0, "isotope": "17O", "quadrupole_coupling_size_MHz": 0.662, "highest_NQR_line_MHz": 0.199}}}, "ground_state": {"method": "r²SCAN", "program": "dft", "energy_above_hull_meV_per_atom": 15, "magnetic_order": "none"}, "notes_on_the_results": {"notes": ["By Löwdin's projections, Al's p orbital along the axis of Vzz holds 0.49 electrons, and the two across it 0.55 each on average. These counts move charge from anions to cations, so they compare only between sites with like neighbours, and to about 0.03 electron. In our tests an imbalance of under 0.2 electron followed the gradient poorly.", "The remaining notes are on the crystal's structure and ground state.", "The crystal lies 15 meV per atom above another structure of this formula, one from the Materials Project in space group P6_3mc.", "At its size, the gap in r²SCAN is typically 20 to 40% too narrow, by our tests, and can be under half the real one."]}, "run_times": {"this_property": ["r²SCAN single point with electric field gradients (8 atoms, 432 k-points): 4 s on 4 vCPUs (AMD EPYC).", "r²SCAN single point (8 atoms, 432 k-points): 4 s on 4 vCPUs (AMD EPYC).", "Together these used 32 vCPU-seconds."]}}